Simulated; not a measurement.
{"formula": "YZnAl", "space_group": "P6_3/mmc", "property": "pair of antisites", "of": {"defect": "Al and Zn on each other's sites", "charge": 0}, "method": {"name": "r²SCAN supercell, relaxed in a fixed cell", "program": "dft", "known_error": "It wasn't checked against measurement; in our tests larger cells changed it by up to 0.52 eV, and may change it by more where the two atoms aren't neighbours or leave their sites."}, "notes": ["Two nearby atoms of unlike elements, from among Al, Y and Zn, were exchanged in a supercell of 48 atoms that repeats every 10.6 Å, and all atoms were relaxed in the fixed cell.", "The remaining notes are on the crystal's structure and ground state.", "A real form can lie above another if it is made at high pressure or temperature. DFT can also misrank two forms, as r²SCAN puts rutile above anatase, and hcp Co above bcc."], "caution": "The crystal's structure or ground state is in some doubt; see the notes after the results.", "structure": {"cell": {"a": 4.432, "c": 7.298}, "sites": [["Y", "2a", 0, 0, 0], ["Zn", "2c", "1/3", "2/3", 0.25], ["Al", "2d", "1/3", "2/3", 0.75]], "relaxed_in": "r²SCAN", "starting_structure": "a calculated one from the Materials Project"}, "values": {"energy_to_exchange_two_nearby_atoms_eV": 0.02}, "ground_state": {"method": "r²SCAN", "program": "dft", "energy_above_hull_meV_per_atom": 9, "magnetic_order": "none"}, "notes_on_the_results": {"notes": ["The cheapest pair that stays exchanged is Al–Zn (2.56 Å), whose exchange takes 0.02 eV.", "The mean distance to the atoms that were nearest to each site goes from 2.56 to 2.54 Å with Zn on Al's site (2 Zn and 1 Al) and from 2.56 to 2.59 Å with Al on Zn's site (1 Zn and 2 Al).", "A learned potential (PET-OMat) finds the crystal itself ready to distort, which may be its own error, so DFT started from the undistorted crystal. Other minima weren't looked for, and one may be lower. Also relaxed: Y–Zn (5.43 Å), 3.27 eV higher; another Y–Zn (5.43 Å), 3.43 eV higher; Al–Y (5.43 Å), 3.77 eV higher; Al–Y (6.04 Å), 3.84 eV higher. Part of that comparison is only on the relaxation's coarser k-points. Y–Zn (3.14 Å) and Al–Y (3.14 Å) don't count, since on relaxing one of the two atoms goes back to its own site.", "The remaining notes are on the crystal's structure and ground state.", "The crystal lies 9 meV per atom above another structure of this formula, one built by analogy with a form of HoRhAl, in space group Pnma."]}, "run_times": {"this_property": ["The learned potential PET-OMat, relaxations of a supercell with an antisite pair, 2 runs (48 atoms): 33 s (3 defect positions) and 34 s (4 defect positions) on 16 vCPUs (Intel Xeon).", "r²SCAN relaxation in a fixed cell, 9 runs (48 atoms, 16 k-points): from 19 s (4 steps) to 87 s (15 steps) on 16 vCPUs, summing to 8.2 min.", "r²SCAN single point, 2 runs (6 atoms): 4 s (128 k-points) and 10 s (1,152 k-points) on 4 vCPUs (AMD EPYC).", "r²SCAN single point, 4 runs (48 atoms, 144 k-points): 86 s to 4.7 min each on 16 vCPUs, summing to 11 min.", "Together these used 5.5 vCPU-hours.", "Its runs, timed or not, include those on the perfect crystal."]}}